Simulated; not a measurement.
{"material": "amorphous SiO₂/largely crystalline HfO₂ with an oxide layer of 50% Lu and 50% Sc", "family": "dipole layers between amorphous silica and largely crystalline hafnia", "design": {"dopant": "Sc", "codopant": "Lu", "share": 50}, "added_cations_1e14_per_cm2": {"Lu": 3.63, "Sc": 3.63}, "method": "Learned potentials made this structure. NEP89 quenched the two films, and PET-MAD relaxed them, and then, with every mass set to 25 u, melted the middle of the stack at 5000 K, held it at 3200 K for 4.5 ps, cooled it to 1400 K in 9 ps and then to 100 K, and relaxed it. r²SCAN at 500 eV (PAW, Γ point, dipole correction) then relaxed it for up to 12 steps, towards 0.12 eV/Å. Atoms tagged 0 stayed where the potentials put them, and those tagged 2 moved as one body. The undoped stacks' and crystalline oxides' values were calculated beforehand in the DFT code, with the same PAW files. A threshold shift is the vacuum step of a blank, which is the same stack with a layer of HfO₂, less this stack's.", "check_against_measurements": "This method missed its check: for six elements, differences between mean shifts were 0.32 V off, where 0.25 was allowed and predicting no change gives 0.44. That supports a large change's direction, and not its size. The other quantities are unchecked. No measured shift was compared for Lu. Measured with Sc alone, in other stacks: −0.05 V for a whole film of its oxide, with fixed charge taken out (Adachi et al., ECS Transactions 11(4), 157, 2007).", "limits": "There is no silicon channel, gate metal or fixed charge, and the layer was put at the interface by hand. The potentials have no explicit long-range electrostatics. PET-MAD's energies favour large dipoles more than r²SCAN's do, so it probably exaggerates differences between layers. The slab's free faces can set its gap. The melt's height is fixed by an assumed volume for each oxide, which the added thickness mostly repeats.", "note": "This is one small glass. Its step scatters from glass to glass by 0.6 to 1.2 V, depending on the layer, so only the mean of many is a prediction. A state's shares are as the DFT code divides it among the atoms, and another division would give other shares.", "zero_of_the_shifts": "The blank only adds HfO₂ to HfO₂, which should shift nothing, yet its vacuum step lies 0.26 ± 0.05 V from that of the stack with no layer, for an unknown cause. So the zero of these shifts is unsure by about that much, and those from the blank were mostly more negative than the measured ones. This layer's mean shift is negative from the blank and positive from the stack with no layer, so the calculation doesn't show which way it moves a threshold.", "threshold_shift_of_all_cells_V": {"mean": -0.151, "standard_error": 0.079, "cells": 128, "mean_from_the_stack_with_no_layer": 0.113}, "r2SCAN": {"vacuum_step_hafnia_less_silica_eV": -1.353, "slab_gap_eV": 4.333, "highest_filled_state_shares": {"O": 0.93, "Si": 0.0, "Hf": 0.05, "Sc": 0.0, "Lu": 0.02}, "lowest_empty_state_shares": {"O": 0.39, "Si": 0.0, "Hf": 0.6, "Sc": 0.0, "Lu": 0.0}, "threshold_shift_V": -0.065, "largest_force_left_eV_per_angstrom": 0.11, "dopants": {"Lu": {"effective_coordination_number": 5.58, "oxygen_bond_angstrom": 2.23, "share_of_its_oxygens_on_Si": 0.48, "share_of_its_oxygens_on_Hf": 0.65}, "Sc": {"effective_coordination_number": 5.08, "oxygen_bond_angstrom": 2.093, "share_of_its_oxygens_on_Si": 0.47, "share_of_its_oxygens_on_Hf": 0.53}}, "Si_O_Si_bridges": 40, "oxygens_on_one_Si": 16, "O_O_bonds": 0}, "structure_from_the_learned_potentials": {"cell_angstrom": [10.5, 10.5, 29.0], "elements": "O O O O O O Si O O O O O Si Si O O Si O O Si O O Si Si O O O Si O Si Si O O O O O Si O O O Si O O Si Si Si O Si Si Si Si Si O O Si Si O O O O O Si O O Si O O O O O O O Hf O Hf Hf O Hf Hf Hf O Hf O O O O O O O Hf Hf O Hf Hf O O O O Hf O O O Hf O O O O Hf O O O O O Hf O O O Hf Hf Hf O Hf O O O Hf Hf O O O O O O O O O O Hf Hf O O O Hf O Sc O Lu Sc O O Lu O Sc Lu O O O Lu Sc O O O O O", "tags": "11011101000011110100001111110101011001101010001011111001111110011000000121112121222212212121211121221121211211122111211112222122112212222121112211111111111111111111", "positions_angstrom": [[9.598, 3.98, 15.756], [1.574, 2.734, 12.482], [5.738, 10.232, 6.322], [7.261, 7.566, 13.216], [2.132, 1.005, 14.283], [4.639, 0.68, 10.493], [6.43, 6.566, 7.551], [9.443, 2.569, 11.516], [1.25, 0.537, 7.435], [0.655, 1.933, 5.315], [3.642, 8.702, 6.76], [6.142, 5.999, 9.072], [2.846, 2.14, 13.371], [5.097, 6.774, 10.079], [10.067, 1.287, 9.083], [6.048, 10.01, 12.438], [0.728, 7.141, 7.951], [2.242, 1.755, 9.521], [9.621, 7.134, 5.405], [8.644, 1.46, 8.29], [10.139, 5.967, 7.709], [3.02, 0.403, 5.642], [8.693, 2.921, 14.904], [9.545, 8.661, 12.305], [4.816, 6.277, 15.831], [8.264, 8.886, 11.322], [3.473, 3.168, 14.489], [10.466, 3.047, 12.693], [0.461, 9.756, 5.21], [6.795, 8.604, 12.015], [0.999, 1.764, 8.472], [4.321, 5.958, 11.279], [2.16, 6.698, 7.299], [1.011, 7.491, 9.529], [7.632, 4.403, 11.266], [4.944, 6.432, 6.836], [1.363, 0.512, 5.819], [7.845, 2.437, 9.341], [0.828, 8.459, 14.888], [7.773, 0.113, 8.064], [3.319, 0.501, 9.605], [8.379, 9.39, 5.893], [1.669, 3.448, 16.361], [7.14, 9.61, 6.95], [4.124, 10.233, 6.7], [3.674, 7.267, 7.471], [9.865, 2.12, 13.997], [10.28, 2.947, 6.3], [3.516, 6.718, 12.513], [4.856, 7.74, 15.058], [1.584, 8.508, 10.669], [7.895, 2.854, 10.93], [10.232, 2.287, 17.77], [0.056, 8.493, 7.356], [9.87, 8.713, 5.903], [5.456, 0.932, 11.856], [9.2, 9.518, 13.664], [2.475, 7.729, 11.779], [10.205, 4.584, 13.134], [10.325, 10.36, 18.642], [1.55, 0.161, 16.613], [9.252, 5.818, 6.353], [8.962, 2.128, 6.838], [6.741, 1.909, 11.663], [0.164, 3.573, 16.877], [9.746, 4.379, 5.709], [3.961, 7.389, 9.066], [6.796, 8.162, 7.614], [7.65, 5.815, 6.758], [4.055, 0.388, 8.193], [0.745, 3.134, 7.615], [2.462, 9.702, 10.033], [5.134, 6.693, 22.26], [1.905, 4.333, 19.372], [5.076, 0.481, 18.34], [1.549, 6.049, 18.31], [5.134, 2.809, 23.733], [6.8, 8.424, 19.609], [3.384, 4.105, 23.363], [1.709, 0.409, 18.691], [1.634, 2.81, 23.736], [6.885, 9.356, 23.361], [10.384, 0.326, 21.975], [6.884, 2.856, 21.779], [6.744, 9.87, 18.016], [5.136, 8.061, 23.731], [5.134, 0.002, 23.785], [3.628, 8.648, 15.498], [3.382, 2.854, 21.779], [5.161, 5.741, 18.034], [3.384, 9.356, 23.361], [8.45, 9.571, 19.775], [6.882, 4.105, 23.363], [3.421, 3.105, 19.714], [8.731, 6.8, 16.092], [4.29, 4.128, 17.032], [3.384, 0.328, 21.972], [3.339, 9.656, 18.144], [8.632, 6.692, 22.261], [10.388, 8.106, 21.775], [5.121, 6.945, 20.08], [7.996, 1.874, 15.887], [10.384, 9.353, 23.362], [1.616, 1.822, 20.172], [3.385, 5.578, 21.974], [1.639, 6.921, 20.155], [5.102, 9.512, 19.91], [1.634, 6.692, 22.259], [1.708, 6.198, 16.137], [3.232, 1.776, 18.216], [8.44, 4.446, 19.595], [8.634, 8.06, 23.732], [8.634, 0.002, 23.79], [8.466, 0.494, 18.095], [3.389, 6.907, 18.121], [10.365, 4.872, 17.906], [10.385, 2.853, 21.781], [8.133, 8.46, 15.213], [10.299, 8.596, 19.715], [6.912, 3.181, 19.674], [6.731, 7.089, 18.061], [5.135, 1.442, 22.261], [3.385, 8.105, 21.777], [1.634, 5.251, 23.786], [5.134, 5.252, 23.788], [8.415, 5.915, 17.97], [1.634, 1.442, 22.263], [8.635, 2.811, 23.736], [6.214, 8.526, 15.435], [5.104, 4.301, 19.572], [8.63, 5.251, 23.789], [6.883, 5.578, 21.974], [5.098, 1.711, 20.096], [6.888, 8.106, 21.776], [1.634, 8.06, 23.73], [6.886, 0.33, 21.973], [1.635, 0.001, 23.789], [3.449, 8.284, 19.72], [10.383, 4.106, 23.365], [8.989, 9.907, 16.337], [9.835, 7.125, 12.822], [8.768, 7.044, 19.758], [8.636, 1.443, 22.264], [10.382, 5.578, 21.975], [2.956, 1.716, 16.092], [4.867, 1.207, 16.361], [0.187, 0.047, 14.911], [2.042, 8.52, 16.491], [1.71, 9.457, 20.084], [8.558, 1.807, 20.008], [10.274, 3.293, 19.723], [0.361, 9.184, 11.51], [3.187, 4.913, 15.505], [8.198, 5.478, 12.912], [0.494, 7.757, 17.993], [6.724, 1.928, 18.113], [4.635, 7.435, 13.441], [6.114, 2.932, 16.221], [0.762, 6.573, 14.247], [7.523, 3.836, 14.259], [4.234, 1.59, 12.723], [5.893, 7.94, 10.85], [6.908, 4.59, 17.54], [2.592, 5.852, 13.556]]}, "structure_after_r2SCAN": {"cell_angstrom": [10.5, 10.5, 29.0], "elements": "O O O O O O Si O O O O O Si Si O O Si O O Si O O Si Si O O O Si O Si Si O O O O O Si O O O Si O O Si Si Si O Si Si Si Si Si O O Si Si O O O O O Si O O Si O O O O O O O Hf O Hf Hf O Hf Hf Hf O Hf O O O O O O O Hf Hf O Hf Hf O O O O Hf O O O Hf O O O O Hf O O O O O Hf O O O Hf Hf Hf O Hf O O O Hf Hf O O O O O O O O O O Hf Hf O O O Hf O Sc O Lu Sc O O Lu O Sc Lu O O O Lu Sc O O O O O", "tags": "11011101000011110100001111110101011001101010001011111001111110011000000121112121222212212121211121221121211211122111211112222122112212222121112211111111111111111111", "positions_angstrom": [[9.47, 4.039, 15.634], [1.511, 2.799, 12.387], [5.738, 10.232, 6.322], [7.2, 7.605, 13.126], [2.055, 1.05, 14.138], [4.627, 0.662, 10.472], [6.43, 6.566, 7.551], [9.402, 2.602, 11.444], [1.25, 0.537, 7.435], [0.655, 1.933, 5.315], [3.642, 8.702, 6.76], [6.142, 5.999, 9.072], [2.793, 2.19, 13.257], [5.085, 6.769, 10.063], [10.066, 1.282, 9.079], [6.044, 10.054, 12.401], [0.728, 7.141, 7.951], [2.244, 1.766, 9.512], [9.621, 7.134, 5.405], [8.644, 1.46, 8.29], [10.139, 5.967, 7.709], [3.02, 0.403, 5.642], [8.595, 2.93, 14.833], [9.478, 8.696, 12.194], [4.7, 6.371, 15.735], [8.206, 8.895, 11.199], [3.404, 3.215, 14.386], [10.407, 3.098, 12.621], [0.461, 9.756, 5.21], [6.752, 8.649, 11.93], [0.999, 1.764, 8.472], [4.298, 5.956, 11.252], [2.16, 6.698, 7.299], [0.985, 7.481, 9.525], [7.588, 4.439, 11.217], [4.944, 6.432, 6.836], [1.363, 0.512, 5.819], [7.828, 2.46, 9.299], [0.764, 8.546, 14.742], [7.773, 0.113, 8.064], [3.306, 0.504, 9.59], [8.379, 9.39, 5.893], [1.56, 3.58, 16.179], [7.14, 9.61, 6.95], [4.124, 10.233, 6.7], [3.674, 7.267, 7.471], [9.782, 2.163, 13.92], [10.28, 2.947, 6.3], [3.47, 6.744, 12.446], [4.759, 7.829, 14.961], [1.544, 8.535, 10.629], [7.857, 2.89, 10.879], [10.218, 2.399, 17.647], [0.056, 8.493, 7.356], [9.87, 8.713, 5.903], [5.436, 0.967, 11.817], [9.1, 9.575, 13.525], [2.422, 7.76, 11.744], [10.133, 4.627, 13.057], [10.123, 10.481, 18.483], [1.402, 0.27, 16.47], [9.252, 5.818, 6.353], [8.962, 2.128, 6.838], [6.708, 1.953, 11.619], [0.072, 3.696, 16.741], [9.746, 4.379, 5.709], [3.961, 7.389, 9.066], [6.796, 8.162, 7.614], [7.65, 5.815, 6.758], [4.055, 0.388, 8.193], [0.745, 3.134, 7.615], [2.43, 9.711, 9.986], [4.943, 6.833, 22.11], [1.757, 4.472, 19.222], [4.899, 0.604, 18.218], [1.39, 6.187, 18.173], [4.942, 2.949, 23.583], [6.628, 8.55, 19.46], [3.193, 4.245, 23.213], [1.495, 0.554, 18.547], [1.443, 2.949, 23.585], [6.694, 9.496, 23.21], [10.193, 0.466, 21.824], [6.693, 2.995, 21.628], [6.56, 9.977, 17.861], [4.945, 8.201, 23.581], [4.943, 0.141, 23.635], [3.541, 8.749, 15.388], [3.191, 2.994, 21.628], [5.005, 5.865, 17.891], [3.193, 9.495, 23.21], [8.263, 9.692, 19.63], [6.691, 4.245, 23.213], [3.258, 3.233, 19.561], [8.614, 6.841, 15.932], [4.158, 4.21, 16.908], [3.193, 0.467, 21.821], [3.155, 9.787, 18.012], [8.441, 6.831, 22.111], [10.196, 8.245, 21.624], [4.934, 7.079, 19.928], [7.922, 1.915, 15.87], [10.193, 9.493, 23.212], [1.438, 1.962, 20.03], [3.194, 5.718, 21.824], [1.455, 7.061, 20.008], [4.929, 9.641, 19.77], [1.442, 6.831, 22.108], [1.592, 6.295, 16.006], [3.063, 1.896, 18.071], [8.273, 4.571, 19.436], [8.443, 8.2, 23.582], [8.442, 0.142, 23.64], [8.274, 0.593, 17.881], [3.223, 7.051, 17.967], [10.224, 4.992, 17.751], [10.194, 2.993, 21.631], [8.033, 8.51, 15.071], [10.12, 8.727, 19.559], [6.752, 3.298, 19.53], [6.582, 7.192, 17.927], [4.944, 1.582, 22.11], [3.194, 8.244, 21.626], [1.443, 5.391, 23.636], [4.942, 5.391, 23.637], [8.252, 6.012, 17.836], [1.443, 1.581, 22.112], [8.444, 2.95, 23.586], [6.126, 8.601, 15.312], [4.939, 4.421, 19.425], [8.439, 5.391, 23.639], [6.692, 5.717, 21.823], [4.914, 1.84, 19.959], [6.696, 8.246, 21.625], [1.442, 8.199, 23.58], [6.695, 0.469, 21.823], [1.444, 0.14, 23.638], [3.267, 8.426, 19.576], [10.192, 4.245, 23.215], [8.856, 9.961, 16.192], [9.758, 7.169, 12.728], [8.611, 7.166, 19.609], [8.445, 1.582, 22.114], [10.191, 5.717, 21.825], [2.822, 1.803, 15.966], [4.723, 1.299, 16.235], [0.098, 0.103, 14.762], [1.956, 8.634, 16.388], [1.522, 9.606, 19.938], [8.385, 1.949, 19.855], [10.12, 3.423, 19.577], [0.311, 9.225, 11.437], [3.064, 4.981, 15.38], [8.135, 5.511, 12.873], [0.348, 7.893, 17.839], [6.536, 2.045, 17.977], [4.57, 7.504, 13.353], [5.972, 3.038, 16.074], [0.713, 6.671, 14.138], [7.406, 3.807, 14.171], [4.199, 1.642, 12.651], [5.823, 7.988, 10.797], [6.753, 4.701, 17.383], [2.542, 5.876, 13.47]]}, "run_times": ["melt and quench of 2 cells with the learned potential PET-MAD, 64 runs (164 atoms): 2,068 to 5,318 s each on 4 vCPUs (AMD EPYC, Intel Xeon).", "r²SCAN relaxation, 128 runs (164 atoms): 130 to 958 s each on 16 vCPUs (AMD EPYC, Intel Xeon).", "HSE06 single point, 4 runs (164 atoms): 495 to 709 s each on 16 vCPUs (AMD EPYC)."]}